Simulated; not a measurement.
{"formula": "Sr2MnSi2O7", "space_group": "P-42_1m", "property": "surface energy and band edges", "of": {"face": "(1 0 1)", "termination": "O (out of 3 O), with Sr at 0.27 Å, 2 O (out of 3 O) at 1.25 Å and Si at 1.37 Å beneath it as cut"}, "method": {"name": "r²SCAN+U (U = 1.7 eV on Mn) on a slab", "program": "dft"}, "notes": ["The cut isn't flat, but goes round some atoms.", "The cut breaks 17.8 Sr–O (2.59 to 2.80 Å) and 2.5 Mn–O (2.03 Å) bonds per nm², for the two new faces together.", "With a U, the d or f electrons at a face may have several states, and no other was sought.", "The slab is bare and stoichiometric. A learned potential (PET-OMat) chose its cut and starting positions, from which r²SCAN+U relaxed it, with its middle held.", "The remaining notes are on the crystal's structure and ground state.", "In our tests on oxides of divalent Mn or Ni, the gap in r²SCAN with a U was mostly too narrow, by up to 1.8 eV.", "r²SCAN+U can choose the wrong magnetic order, or give one to a crystal that really has none."], "caution": "Some of these results are doubtful; see the notes after them.", "values": {"surface_energy_J_per_m2": null, "ionisation_energy_eV": null, "electron_affinity_eV": null}, "structure": {"cell": {"a": 8.143, "c": 5.157}, "sites": [["Sr", "4e", 0.1665, 0.6665, 0.4938], ["Mn", "2a", 0, 0, 0], ["Si", "4e", 0.3633, 0.8633, 0.0616], ["O", "2c", 0, 0.5, 0.8336], ["O", "4e", 0.3601, 0.8601, 0.7511], ["O", "8f", 0.0784, 0.196, 0.7915]], "relaxed_in": "r²SCAN+U (U = 1.7 eV on Mn)", "starting_structure": "a measured one from the Crystallography Open Database", "slab": {"atoms": 120, "thickness_A": 21.8, "surface_cell": {"a": 8.14, "b": 9.64, "gamma": 90.0}}}, "ground_state": {"method": "r²SCAN+U", "program": "dft", "energy_above_hull_meV_per_atom": 0, "magnetic_order": "antiferromagnetic"}, "notes_on_the_results": {"notes": ["More than 3.5 Å below the face, neighbouring atoms move 0.5 Å against each other as the slab relaxes, so it may no longer be a piece of this crystal. So its figures are unreliable, and none is given as a value."], "on_the_method": {"known_error": "None applies, since it gives no value."}}, "run_times": {"this_property": ["The learned potential PET-OMat, first guess at the structure, which DFT may not use (24 atoms): 8 s on 4 vCPUs (Intel Xeon).", "The learned potential PET-OMat, screening and relaxations of candidate slabs, 4 runs: from 3.8 min (at most 96 atoms, 1 face) to 10 min (at most 96 atoms, 9 faces) on 16 vCPUs (Intel Xeon), summing to 25 min.", "r²SCAN+U relaxation in a fixed cell, 8 runs (spin-polarised, cell with vacuum): from 85 s (48 atoms, 8 k-points, 7 steps) to 4.4 min (144 atoms, 4 k-points, 6 steps) on 16 vCPUs (AMD EPYC), summing to 20 min.", "r²SCAN+U single point, 14 runs (spin-polarised): from 20 s (24 atoms, 54 k-points) to 3.5 min (120 atoms, 9 k-points, cell with vacuum) on 16 vCPUs (AMD EPYC), summing to 19 min.", "r²SCAN+U single point, 2 runs (24 atoms, spin-polarised): 45 s (40 k-points) and 46 s (36 k-points) on 4 vCPUs (AMD EPYC).", "r²SCAN+U single point with band energies, 4 runs (spin-polarised, cell with vacuum): from 3.3 min (72 atoms, 8 k-points, bands at 22 k-points) to 8.7 min (120 atoms, 9 k-points, bands at 17 k-points) on 16 vCPUs (AMD EPYC), summing to 24 min.", "r²SCAN+U single point with band energies, 2 runs (24 atoms, bands at 1 k-point, spin-polarised): 16 s (16 k-points) and 24 s (36 k-points) on 4 vCPUs (AMD EPYC).", "HSE06 single point (24 atoms, 16 k-points, spin-polarised): 2.0 min on 16 vCPUs (AMD EPYC).", "HSE06 single point, 2 runs (48 atoms, 6 k-points, spin-polarised, cell with vacuum): 31 to 35 min each on 16 vCPUs (AMD EPYC).", "HSE06 single point (96 atoms, 4 k-points, spin-polarised, cell with vacuum): 4.7 h on 32 vCPUs (Intel Xeon).", "Together these used 193 vCPU-hours.", "These runs were for 4 cuts of its faces together."]}}